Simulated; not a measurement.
{"formula": "ZnGeSb2", "space_group": "I-42d", "property": "surface energy and band edges", "of": {"face": "(1 1 0)", "termination": "ZnGeSb2, with ZnGeSb2 at 2.15 Å beneath it as cut"}, "method": {"name": "r²SCAN+rVV10 on a slab, with HSE06 for the band edges that are marked so", "program": "dft", "known_error": "In our tests on ten faces, ionisation energies were on average 0.4 eV off in HSE06 and 0.8 in r²SCAN, and up to 1.1 and 1.7 too low (MgO), and seven faces' affinities 0.3 and 0.4 eV off on average, and up to 0.9 and 1.2; the surface energy is untested."}, "notes": ["The band edges given are the crystal's own.", "The surface stress is rough: in our test on one face of a metal, it went from 0.8 to 1.9 N/m with the mesh and the thickness.", "The cut breaks 3.8 Ge–Sb (2.65 Å) and 3.8 Zn–Sb (2.62 Å) bonds per nm², for the two new faces together.", "The slab is bare and stoichiometric. A learned potential (PET-OMat) chose its cut and starting positions, from which r²SCAN+rVV10 relaxed it, with its middle held. A reconstruction may have been missed.", "The remaining notes are on the crystal's structure and ground state.", "With spin–orbit coupling a gap in r²SCAN+rVV10 is usually too narrow, so it needn't be nearer the real one than the gap without."], "caution": "Some of these results are doubtful; see the notes after them.", "structure": {"cell": {"a": 6.089, "c": 12.104}, "sites": [["Zn", "4a", 0, 0, 0], ["Ge", "4b", 0, 0, 0.5], ["Sb", "8d", 0.2455, 0.25, 0.125]], "relaxed_in": "r²SCAN+rVV10", "starting_structure": "a calculated one, made by putting other elements into a structure from the Materials Project or the Crystallography Open Database and relaxing it with the learned potential PET-OMat", "slab": {"atoms": 40, "thickness_A": 21.5, "surface_cell": {"a": 7.43, "b": 7.43, "gamma": 109.1}}}, "values": {"surface_energy_J_per_m2": 0.71, "ionisation_energy_eV": 4.63, "electron_affinity_eV": 4.39, "ionisation_energy_hse06_eV": 4.76, "electron_affinity_hse06_eV": 4.16, "work_function_eV": 4.68, "gap_at_face_eV": 0.0, "tensile_surface_stress_averaged_over_directions_N_per_m": 0.6, "outer_atoms_move_out_from_slab_middle_A": {"Sb": {"least": 0.1, "greatest": 0.43}, "Zn": -0.49, "Ge": -0.51}}, "ground_state": {"method": "r²SCAN+rVV10", "program": "dft", "energy_above_hull_meV_per_atom": 15, "magnetic_order": "none"}, "notes_on_the_results": {"notes": ["The face has states of its own at the Fermi level. Moments or a larger reconstruction could open a gap and lower the energy.", "HSE06 was run on a mesh that is coarse for a slab with no gap, so its band edges are less sure.", "The values leave out spin–orbit coupling, which takes the crystal's gap from 0.23 to 0.00 eV, and can move both band edges. If it inverts the bands, the real face may have states that cross the gap.", "The remaining notes are on the crystal's structure and ground state.", "In r²SCAN+rVV10, a gap as narrow as this crystal's is often half the real one, or less."]}, "run_times": {"this_property": ["The learned potential PET-OMat, first guess at the structure, which DFT may not use (8 atoms): 10 s on 4 vCPUs (AMD EPYC).", "The learned potential PET-OMat, screening and relaxations of candidate slabs, 3 runs (at most 128 atoms): from 28 s (1 face) to 4.7 min (13 faces) on 16 vCPUs (AMD EPYC), summing to 6.8 min.", "r²SCAN+rVV10 single point, 26 runs: from 14 s (16 atoms, 96 k-points) to 5.1 min (32 atoms, 72 k-points, cell with vacuum) on 16 vCPUs, summing to 33 min.", "r²SCAN+rVV10 single point, 4 runs: from 15 s (8 atoms, 128 k-points) to 50 s (16 atoms, 105 k-points) on 4 vCPUs (AMD EPYC), summing to 2.2 min.", "r²SCAN+rVV10 relaxation in a fixed cell, 11 runs (cell with vacuum): from 27 s (24 atoms, 9 k-points, 6 steps) to 1.9 min (48 atoms, 8 k-points, 13 steps) on 16 vCPUs (AMD EPYC), summing to 13 min.", "HSE06 single point with band energies, 2 runs (8 atoms, 75 k-points): 26 s (bands at 4 k-points) and 29 s (bands at 3 k-points) on 16 vCPUs (AMD EPYC).", "r²SCAN+rVV10 single point with band energies (8 atoms, 75 k-points, bands at 1 k-point): 8 s on 4 vCPUs (AMD EPYC).", "r²SCAN+rVV10 single point with band energies, 4 runs (cell with vacuum): from 68 s (40 atoms, 16 k-points, bands at 20 k-points) to 2.9 min (64 atoms, 12 k-points, bands at 17 k-points) on 16 vCPUs (AMD EPYC), summing to 9.1 min.", "HSE06 single point, 5 runs (cell with vacuum): from 80 s (24 atoms, 9 k-points) to 4.5 min (48 atoms, 6 k-points) on 16 vCPUs (AMD EPYC), summing to 16 min.", "Together these used 21 vCPU-hours.", "These runs were for 6 cuts of its faces together."]}}